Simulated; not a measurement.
{"material": "amorphous Ge₂Sm₂O₇ on GaN", "family": "amorphous insulators on GaN and silicon carbide", "design": {"channel": "GaN", "host": "Sm", "guest": "Ge", "share": 0.5, "nitrogen": 0}, "what": "one periodic stack of amorphous Ge₂Sm₂O₇ and GaN(0001), with two interfaces", "formula": "Ga120Sm20Ge20H18N120O79", "method": "Quenched from the melt with the learned potential PET-MAD, and partly relaxed in r²SCAN (our DFT code) with the channel's inner planes held. The barriers use this stack's line-up, HSE06 edges for the channel, and dielectric-dependent PBE0 edges for the vibrating glass. The channel is two mirrored halves, whose backs are capped with hydrogen and face each other across a gap.", "check_against_measurements": {"summary": "Barriers for holes were compared with 18 photoemission values from three groups, mostly of simple oxides on GaN. A change of insulator within one group's values was 0.63 eV off, against 1.03 eV for predicting no change, but among the metal oxides alone it was hardly better than predicting no change. Barriers for electrons failed the same check (1.6 eV off, no better than no change), and oxynitrides, the interface's own dipole and the other properties are unchecked.", "properties": {"barrier for holes": {"bar": "missed, with an error in a change of 0.63 eV, where 0.5 was allowed and predicting no change gives 1.03", "least_change_taken_as_resolved": "0.65 eV"}}, "failed": {"barrier for electrons": "an error in a change of 1.63 eV, against a bar of 0.50 and 1.60 for predicting no change"}}, "known_limit": "Against 12 measured cases on GaN and SiC, ten of this method's conduction edges were within about 0.8 eV, as often high as low. MgO's was about 3 eV too low, and that of an oxide of Al and Ti 1.5 eV too high. So a change in the barrier for electrons between insulators was no better than predicting none. Where our DFT code holds a lanthanide's 4f shell in the core, it uses pslibrary's PAW files with an added f projector. That projector was set by agreement with VASP, so a repeat in VASP isn't wholly independent.", "caveats": ["The learned potential treated Sm as Y. DFT has Sm with its 4f shell in the core, so the edges leave out any 4f levels.", "By our own rule, a cell is partly crystallised if its cations' strongest Bragg peak is over half a perfect crystal's. Glassy ones have 0.15 to 0.4 of it, and some lie between.", "The hybrid's gaps of these glasses can miss those of real films by about 2 eV either way. Silica's is 9.9 eV against a measured 8.9 (Afanas'ev and Stesmans, 2000), and MgO's barriers on GaN are 2.3 eV for holes and 0.1 for electrons, against a measured 1.2 and 2.8 (Supardan and colleagues, 2019)."], "quench_ps": 13.8, "partly_crystallised": false, "strongest_bragg_peak_of_the_cations": 0.268, "barriers_ev": {"electrons": 1.787, "holes": 0.844}, "r2scan_gap_at_one_k_point_ev": 1.907, "largest_force_left_ev_angstrom": 0.113, "structure_from_learned_potential": {"lattice_angstrom": [[9.567, 5.524, 0.0], [-9.567, 5.524, 0.0], [0.0, 0.0, 46.06]], "sites_fractional": [["Ga", 0.001, 0.4954, 0.611], ["Ga", 0.1628, 0.8326, 0.6097], ["Ga", 0.9952, 0.9999, 0.61], ["Ga", 0.1689, 0.3307, 0.611], ["Ga", 0.3323, 0.6671, 0.6101], ["Ga", 0.334, 0.1672, 0.6099], ["Ga", 0.4993, 0.5003, 0.6096], ["Ga", 0.6681, 0.8318, 0.6091], ["Ga", 0.496, 0.9964, 0.6061], ["Ga", 0.6654, 0.3337, 0.6054], ["Ga", 0.8332, 0.6613, 0.6096], ["Ga", 0.8317, 0.1638, 0.6063], ["N", 0.1659, 0.6659, 0.5964], ["N", 0.33, 0.9993, 0.5952], ["N", 0.1656, 0.164, 0.5959], ["N", 0.3308, 0.4996, 0.5961], ["N", 0.4992, 0.8306, 0.595], ["N", 0.498, 0.3349, 0.5948], ["N", 0.6674, 0.6636, 0.5954], ["N", 0.8301, 0.9971, 0.5943], ["N", 0.664, 0.164, 0.5937], ["N", 0.8363, 0.4979, 0.5945], ["N", 0.997, 0.8331, 0.5958], ["N", 0.0028, 0.3298, 0.5957], ["Ga", 0.1665, 0.6665, 0.5535], ["Ga", 0.3322, 0.0001, 0.5527], ["Ga", 0.1664, 0.1664, 0.5534], ["Ga", 0.3326, 0.4998, 0.5534], ["Ga", 0.5, 0.8323, 0.5526], ["Ga", 0.499, 0.3338, 0.5525], ["Ga", 0.667, 0.666, 0.5531], ["Ga", 0.8331, 0.999, 0.5524], ["Ga", 0.6665, 0.1662, 0.5517], ["Ga", 0.8348, 0.5007, 0.5526], ["Ga", 0.9995, 0.8335, 0.5533], ["Ga", 0.0014, 0.3337, 0.5531], ["N", 0.0, 0.5, 0.5389], ["N", 0.1667, 0.8333, 0.5389], ["N", 0.0, 0.0, 0.5389], ["N", 0.1667, 0.3333, 0.5389], ["N", 0.3333, 0.6667, 0.5389], ["N", 0.3333, 0.1667, 0.5389], ["N", 0.5, 0.5, 0.5389], ["N", 0.6667, 0.8333, 0.5389], ["N", 0.5, 0.0, 0.5389], ["N", 0.6667, 0.3333, 0.5389], ["N", 0.8333, 0.6667, 0.5389], ["N", 0.8333, 0.1667, 0.5389], ["Ga", 0.0, 0.5, 0.4964], ["Ga", 0.1667, 0.8333, 0.4964], ["Ga", 0.0, 0.0, 0.4964], ["Ga", 0.1667, 0.3333, 0.4964], ["Ga", 0.3333, 0.6667, 0.4964], ["Ga", 0.3333, 0.1667, 0.4964], ["Ga", 0.5, 0.5, 0.4964], ["Ga", 0.6667, 0.8333, 0.4964], ["Ga", 0.5, 0.0, 0.4964], ["Ga", 0.6667, 0.3333, 0.4964], ["Ga", 0.8333, 0.6667, 0.4964], ["Ga", 0.8333, 0.1667, 0.4964], ["N", 0.1667, 0.6667, 0.4825], ["N", 0.3333, 1.0, 0.4825], ["N", 0.1667, 0.1667, 0.4825], ["N", 0.3333, 0.5, 0.4825], ["N", 0.5, 0.8333, 0.4825], ["N", 0.5, 0.3333, 0.4825], ["N", 0.6667, 0.6667, 0.4825], ["N", 0.8333, 1.0, 0.4825], ["N", 0.6667, 0.1667, 0.4825], ["N", 0.8333, 0.5, 0.4825], ["N", 0.0, 0.8333, 0.4825], ["N", 1.0, 0.3333, 0.4825], ["Ga", 0.1667, 0.6667, 0.44], ["Ga", 0.3333, 1.0, 0.44], ["Ga", 0.1667, 0.1667, 0.44], ["Ga", 0.3333, 0.5, 0.44], ["Ga", 0.5, 0.8333, 0.44], ["Ga", 0.5, 0.3333, 0.44], ["Ga", 0.6667, 0.6667, 0.44], ["Ga", 0.8333, 1.0, 0.44], ["Ga", 0.6667, 0.1667, 0.44], ["Ga", 0.8333, 0.5, 0.44], ["Ga", 0.0, 0.8333, 0.44], ["Ga", 1.0, 0.3333, 0.44], ["N", 0.0, 0.5, 0.4261], ["N", 0.1667, 0.8333, 0.4261], ["N", 0.0, 0.0, 0.4261], ["N", 0.1667, 0.3333, 0.4261], ["N", 0.3333, 0.6667, 0.4261], ["N", 0.3333, 0.1667, 0.4261], ["N", 0.5, 0.5, 0.4261], ["N", 0.6667, 0.8333, 0.4261], ["N", 0.5, 0.0, 0.4261], ["N", 0.6667, 0.3333, 0.4261], ["N", 0.8333, 0.6667, 0.4261], ["N", 0.8333, 0.1667, 0.4261], ["Ga", 0.0, 0.5, 0.3836], ["Ga", 0.1667, 0.8333, 0.3836], ["Ga", 0.0, 0.0, 0.3836], ["Ga", 0.1667, 0.3333, 0.3836], ["Ga", 0.3333, 0.6667, 0.3836], ["Ga", 0.3333, 0.1667, 0.3836], ["Ga", 0.5, 0.5, 0.3836], ["Ga", 0.6667, 0.8333, 0.3836], ["Ga", 0.5, 0.0, 0.3836], ["Ga", 0.6667, 0.3333, 0.3836], ["Ga", 0.8333, 0.6667, 0.3836], ["Ga", 0.8333, 0.1667, 0.3836], ["N", 0.1667, 0.6667, 0.3697], ["N", 0.3333, 1.0, 0.3697], ["N", 0.1667, 0.1667, 0.3697], ["N", 0.3333, 0.5, 0.3697], ["N", 0.5, 0.8333, 0.3697], ["N", 0.5, 0.3333, 0.3697], ["N", 0.6667, 0.6667, 0.3697], ["N", 0.8333, 1.0, 0.3697], ["N", 0.6667, 0.1667, 0.3697], ["N", 0.8333, 0.5, 0.3697], ["N", 0.0, 0.8333, 0.3697], ["N", 1.0, 0.3333, 0.3697], ["H", 0.3333, 1.0, 0.3476], ["H", 0.1667, 0.1667, 0.3476], ["H", 0.3333, 0.5, 0.3476], ["H", 0.5, 0.8333, 0.3476], ["H", 0.6667, 0.6667, 0.3476], ["H", 0.6667, 0.1667, 0.3476], ["H", 0.8333, 0.5, 0.3476], ["H", 0.0, 0.8333, 0.3476], ["H", 1.0, 0.3333, 0.3476], ["Ga", 0.9974, 0.5046, 0.0022], ["Ga", 0.1692, 0.8347, 0.0002], ["Ga", 0.9984, 0.0002, 0.0064], ["Ga", 0.1602, 0.3335, 0.0021], ["Ga", 0.3322, 0.6682, 0.0038], ["Ga", 0.3364, 0.1708, 0.0004], ["Ga", 0.4936, 0.5002, 0.9985], ["Ga", 0.66, 0.8354, 0.9965], ["Ga", 0.5023, 0.0033, 0.0009], ["Ga", 0.6679, 0.3346, 0.9995], ["Ga", 0.8234, 0.6625, 0.9959], ["Ga", 0.828, 0.1688, 0.9987], ["N", 0.1652, 0.6699, 0.016], ["N", 0.3327, 0.0031, 0.0136], ["N", 0.1664, 0.1663, 0.0147], ["N", 0.3289, 0.4977, 0.015], ["N", 0.5, 0.8361, 0.0149], ["N", 0.5012, 0.3378, 0.0134], ["N", 0.661, 0.6688, 0.0116], ["N", 0.8302, 0.0, 0.0127], ["N", 0.6674, 0.1709, 0.0151], ["N", 0.8303, 0.5054, 0.014], ["N", 0.9961, 0.8301, 0.0116], ["N", 0.994, 0.3336, 0.014], ["Ga", 0.1665, 0.667, 0.0574], ["Ga", 0.3337, 0.0005, 0.0562], ["Ga", 0.1683, 0.1677, 0.0574], ["Ga", 0.3337, 0.4997, 0.0569], ["Ga", 0.5009, 0.8343, 0.0567], ["Ga", 0.5011, 0.3347, 0.0559], ["Ga", 0.6658, 0.6671, 0.0549], ["Ga", 0.8306, 0.9997, 0.0563], ["Ga", 0.6671, 0.1679, 0.0566], ["Ga", 0.8323, 0.501, 0.0561], ["Ga", 0.999, 0.8305, 0.0562], ["Ga", 0.9986, 0.333, 0.0564], ["N", 0.0, 0.5, 0.0703], ["N", 0.1667, 0.8333, 0.0703], ["N", 0.0, 0.0, 0.0703], ["N", 0.1667, 0.3333, 0.0703], ["N", 0.3333, 0.6667, 0.0703], ["N", 0.3333, 0.1667, 0.0703], ["N", 0.5, 0.5, 0.0703], ["N", 0.6667, 0.8333, 0.0703], ["N", 0.5, 0.0, 0.0703], ["N", 0.6667, 0.3333, 0.0703], ["N", 0.8333, 0.6667, 0.0703], ["N", 0.8333, 0.1667, 0.0703], ["Ga", 0.0, 0.5, 0.1128], ["Ga", 0.1667, 0.8333, 0.1128], ["Ga", 0.0, 0.0, 0.1128], ["Ga", 0.1667, 0.3333, 0.1128], ["Ga", 0.3333, 0.6667, 0.1128], ["Ga", 0.3333, 0.1667, 0.1128], ["Ga", 0.5, 0.5, 0.1128], ["Ga", 0.6667, 0.8333, 0.1128], ["Ga", 0.5, 0.0, 0.1128], ["Ga", 0.6667, 0.3333, 0.1128], ["Ga", 0.8333, 0.6667, 0.1128], ["Ga", 0.8333, 0.1667, 0.1128], ["N", 0.1667, 0.6667, 0.1267], ["N", 0.3333, 1.0, 0.1267], ["N", 0.1667, 0.1667, 0.1267], ["N", 0.3333, 0.5, 0.1267], ["N", 0.5, 0.8333, 0.1267], ["N", 0.5, 0.3333, 0.1267], ["N", 0.6667, 0.6667, 0.1267], ["N", 0.8333, 1.0, 0.1267], ["N", 0.6667, 0.1667, 0.1267], ["N", 0.8333, 0.5, 0.1267], ["N", 0.0, 0.8333, 0.1267], ["N", 1.0, 0.3333, 0.1267], ["Ga", 0.1667, 0.6667, 0.1692], ["Ga", 0.3333, 1.0, 0.1692], ["Ga", 0.1667, 0.1667, 0.1692], ["Ga", 0.3333, 0.5, 0.1692], ["Ga", 0.5, 0.8333, 0.1692], ["Ga", 0.5, 0.3333, 0.1692], ["Ga", 0.6667, 0.6667, 0.1692], ["Ga", 0.8333, 1.0, 0.1692], ["Ga", 0.6667, 0.1667, 0.1692], ["Ga", 0.8333, 0.5, 0.1692], ["Ga", 0.0, 0.8333, 0.1692], ["Ga", 1.0, 0.3333, 0.1692], ["N", 0.0, 0.5, 0.1831], ["N", 0.1667, 0.8333, 0.1831], ["N", 0.0, 0.0, 0.1831], ["N", 0.1667, 0.3333, 0.1831], ["N", 0.3333, 0.6667, 0.1831], ["N", 0.3333, 0.1667, 0.1831], ["N", 0.5, 0.5, 0.1831], ["N", 0.6667, 0.8333, 0.1831], ["N", 0.5, 0.0, 0.1831], ["N", 0.6667, 0.3333, 0.1831], ["N", 0.8333, 0.6667, 0.1831], ["N", 0.8333, 0.1667, 0.1831], ["Ga", 0.0, 0.5, 0.2255], ["Ga", 0.1667, 0.8333, 0.2255], ["Ga", 0.0, 0.0, 0.2255], ["Ga", 0.1667, 0.3333, 0.2255], ["Ga", 0.3333, 0.6667, 0.2255], ["Ga", 0.3333, 0.1667, 0.2255], ["Ga", 0.5, 0.5, 0.2255], ["Ga", 0.6667, 0.8333, 0.2255], ["Ga", 0.5, 0.0, 0.2255], ["Ga", 0.6667, 0.3333, 0.2255], ["Ga", 0.8333, 0.6667, 0.2255], ["Ga", 0.8333, 0.1667, 0.2255], ["N", 0.1667, 0.6667, 0.2394], ["N", 0.3333, 1.0, 0.2394], ["N", 0.1667, 0.1667, 0.2394], ["N", 0.3333, 0.5, 0.2394], ["N", 0.5, 0.8333, 0.2394], ["N", 0.5, 0.3333, 0.2394], ["N", 0.6667, 0.6667, 0.2394], ["N", 0.8333, 1.0, 0.2394], ["N", 0.6667, 0.1667, 0.2394], ["N", 0.8333, 0.5, 0.2394], ["N", 0.0, 0.8333, 0.2394], ["N", 1.0, 0.3333, 0.2394], ["H", 0.3333, 1.0, 0.2616], ["H", 0.1667, 0.1667, 0.2616], ["H", 0.3333, 0.5, 0.2616], ["H", 0.5, 0.8333, 0.2616], ["H", 0.6667, 0.6667, 0.2616], ["H", 0.6667, 0.1667, 0.2616], ["H", 0.8333, 0.5, 0.2616], ["H", 0.0, 0.8333, 0.2616], ["H", 1.0, 0.3333, 0.2616], ["O", 0.8033, 0.1497, 0.6469], ["O", 0.313, 0.1322, 0.7447], ["O", 0.1177, 0.9628, 0.7978], ["Ge", 0.4232, 0.7074, 0.7298], ["O", 0.6279, 0.6797, 0.9035], ["O", 0.1509, 0.0418, 0.9179], ["Sm", 0.8461, 0.4733, 0.6742], ["Ge", 0.7449, 0.3466, 0.9274], ["O", 0.6591, 0.8098, 0.6488], ["Sm", 0.9836, 0.8375, 0.6727], ["Sm", 0.3191, 0.8481, 0.6786], ["O", 0.8016, 0.6839, 0.9568], ["Ge", 0.6555, 0.0132, 0.938], ["Ge", 0.7995, 0.602, 0.7339], ["O", 0.1464, 0.2969, 0.9628], ["O", 0.6784, 0.4089, 0.7332], ["O", 0.5296, 0.5015, 0.8098], ["Ge", 0.3069, 0.3232, 0.9465], ["Sm", 0.2496, 0.1907, 0.8744], ["Sm", 0.0157, 0.0745, 0.7835], ["O", 0.6679, 0.3157, 0.6455], ["O", 0.8766, 0.1713, 0.7788], ["O", 0.5286, 0.705, 0.7007], ["Ge", 0.9463, 0.2302, 0.8459], ["O", 0.1919, 0.2843, 0.7638], ["Ge", 0.0785, 0.8922, 0.8974], ["O", 0.0364, 0.2158, 0.8757], ["O", 0.272, 0.7052, 0.7182], ["O", 0.4801, 0.5098, 0.65], ["O", 0.8659, 0.6298, 0.8302], ["O", 0.8505, 0.6452, 0.6491], ["Sm", 0.7507, 0.848, 0.7343], ["O", 0.5502, 0.8319, 0.752], ["Ge", 0.1648, 0.0408, 0.7235], ["O", 0.0717, 0.3378, 0.7109], ["O", 0.3321, 0.1922, 0.8248], ["O", 0.9016, 0.0675, 0.8297], ["O", 0.8174, 0.3899, 0.7871], ["O", 0.1549, 0.1219, 0.691], ["O", 0.999, 0.4705, 0.6499], ["O", 0.1763, 0.3101, 0.652], ["O", 0.7946, 0.036, 0.9122], ["O", 0.6192, 0.3233, 0.8443], ["O", 0.3142, 0.661, 0.9644], ["Sm", 0.4913, 0.622, 0.8482], ["Sm", 0.8039, 0.9233, 0.8721], ["Ge", 0.6538, 0.0816, 0.7185], ["O", 0.65, 0.6102, 0.7513], ["O", 0.365, 0.6707, 0.8765], ["O", 0.8958, 0.7794, 0.9001], ["Sm", 0.6769, 0.9458, 0.8079], ["O", 0.073, 0.9469, 0.8617], ["Ge", 0.1636, 0.3978, 0.7422], ["O", 0.8186, 0.7281, 0.7071], ["O", 0.7043, 0.7719, 0.8362], ["O", 0.8137, 0.1586, 0.959], ["O", 0.6901, 0.3704, 0.9609], ["O", 0.4522, 0.7351, 0.8124], ["O", 0.3439, 0.1931, 0.9599], ["O", 0.5014, 0.011, 0.6474], ["Ge", 0.3672, 0.828, 0.8154], ["Sm", 0.4438, 0.3913, 0.747], ["O", 0.3876, 0.367, 0.7022], ["O", 0.9662, 0.9976, 0.6495], ["Sm", 0.57, 0.1071, 0.8646], ["O", 0.2002, 0.6107, 0.9157], ["O", 0.3624, 0.6929, 0.6514], ["O", 0.7113, 0.2271, 0.6934], ["O", 0.5269, 0.0353, 0.9624], ["Ge", 0.9497, 0.3447, 0.7873], ["O", 0.0012, 0.996, 0.738], ["Sm", 0.3419, 0.0682, 0.7885], ["O", 0.9091, 0.675, 0.7654], ["Sm", 0.0756, 0.7973, 0.8288], ["O", 0.626, 0.1778, 0.9143], ["O", 0.1961, 0.8278, 0.9024], ["O", 0.1928, 0.8287, 0.96], ["Sm", 0.1048, 0.6967, 0.7465], ["O", 0.4218, 0.4046, 0.861], ["O", 0.7379, 0.4889, 0.9068], ["Ge", 0.655, 0.1598, 0.6579], ["O", 0.6319, 0.8519, 0.9576], ["O", 0.4903, 0.9696, 0.7061], ["O", 0.3447, 0.5354, 0.745], ["O", 0.3899, 0.1133, 0.885], ["O", 0.04, 0.3699, 0.8206], ["Sm", 0.837, 0.4708, 0.8617], ["O", 0.5261, 0.2875, 0.781], ["Ge", 0.5075, 0.6718, 0.6629], ["Sm", 0.7447, 0.6692, 0.7981], ["O", 0.9018, 0.3776, 0.9122], ["O", 0.4478, 0.4868, 0.9587], ["O", 0.2923, 0.839, 0.8488], ["O", 0.4935, 0.0086, 0.8109], ["O", 0.0775, 0.4732, 0.7634], ["Ge", 0.4874, 0.3517, 0.8309], ["O", 0.2338, 0.8001, 0.7902], ["O", 0.6387, 0.1406, 0.7529], ["O", 0.1539, 0.8809, 0.7119], ["O", 0.1618, 0.8412, 0.6496], ["O", 0.9361, 0.5778, 0.7154], ["Sm", 0.4496, 0.6892, 0.9247], ["O", 0.0631, 0.6161, 0.8621], ["O", 0.8091, 0.2573, 0.8549], ["O", 0.498, 0.905, 0.9156], ["O", 0.3601, 0.1932, 0.6493], ["O", 0.2598, 0.3317, 0.9117], ["O", 0.6434, 0.9616, 0.8549], ["Ge", 0.6738, 0.3068, 0.7635], ["Sm", 0.9731, 0.1708, 0.6791], ["Ge", 0.7526, 0.648, 0.9206], ["O", 0.7851, 0.0415, 0.7116], ["Ge", 0.2232, 0.702, 0.8799], ["O", 0.0098, 0.5311, 0.9629], ["Sm", 0.9882, 0.2444, 0.9223], ["Ge", 0.3005, 0.2791, 0.6714], ["O", 0.8008, 0.8821, 0.7809], ["Sm", 0.3742, 0.031, 0.928], ["Ge", 0.1658, 0.6622, 0.949]]}, "structure_after_r2scan": {"lattice_angstrom": [[9.567, 5.524, 0.0], [-9.567, 5.524, 0.0], [0.0, 0.0, 46.06]], "sites_fractional": [["Ga", 0.0014, 0.4942, 0.6116], ["Ga", 0.1655, 0.833, 0.6086], ["Ga", 0.9987, 0.0037, 0.6088], ["Ga", 0.1744, 0.332, 0.6103], ["Ga", 0.3359, 0.6665, 0.6097], ["Ga", 0.3367, 0.1669, 0.609], ["Ga", 0.5037, 0.5017, 0.6087], ["Ga", 0.671, 0.8335, 0.6087], ["Ga", 0.4993, 0.9981, 0.606], ["Ga", 0.6673, 0.3342, 0.6057], ["Ga", 0.8362, 0.6644, 0.6084], ["Ga", 0.8328, 0.1641, 0.606], ["N", 0.1677, 0.6642, 0.5965], ["N", 0.3333, 0.9997, 0.5946], ["N", 0.1698, 0.1662, 0.5951], ["N", 0.3348, 0.5006, 0.5956], ["N", 0.5015, 0.8318, 0.5948], ["N", 0.501, 0.3356, 0.5944], ["N", 0.67, 0.6659, 0.5946], ["N", 0.8319, 0.9982, 0.5937], ["N", 0.6662, 0.1657, 0.5933], ["N", 0.8381, 0.4981, 0.5946], ["N", 0.0006, 0.8361, 0.595], ["N", 0.0057, 0.3302, 0.5959], ["Ga", 0.1666, 0.6659, 0.5537], ["Ga", 0.3327, 0.0002, 0.5525], ["Ga", 0.1669, 0.1668, 0.553], ["Ga", 0.3331, 0.4999, 0.5532], ["Ga", 0.5002, 0.8325, 0.5527], ["Ga", 0.4996, 0.3339, 0.5524], ["Ga", 0.6672, 0.6664, 0.5528], ["Ga", 0.833, 0.9991, 0.5521], ["Ga", 0.6666, 0.1665, 0.5516], ["Ga", 0.835, 0.5004, 0.5527], ["Ga", 1.0, 0.834, 0.553], ["Ga", 0.0019, 0.334, 0.5533], ["N", 0.0, 0.5, 0.5389], ["N", 0.1667, 0.8333, 0.5389], ["N", 0.0, 0.0, 0.5389], ["N", 0.1667, 0.3333, 0.5389], ["N", 0.3333, 0.6667, 0.5389], ["N", 0.3333, 0.1667, 0.5389], ["N", 0.5, 0.5, 0.5389], ["N", 0.6667, 0.8333, 0.5389], ["N", 0.5, 0.0, 0.5389], ["N", 0.6667, 0.3333, 0.5389], ["N", 0.8333, 0.6667, 0.5389], ["N", 0.8333, 0.1667, 0.5389], ["Ga", 0.0, 0.5, 0.4964], ["Ga", 0.1667, 0.8333, 0.4964], ["Ga", 0.0, 0.0, 0.4964], ["Ga", 0.1667, 0.3333, 0.4964], ["Ga", 0.3333, 0.6667, 0.4964], ["Ga", 0.3333, 0.1667, 0.4964], ["Ga", 0.5, 0.5, 0.4964], ["Ga", 0.6667, 0.8333, 0.4964], ["Ga", 0.5, 0.0, 0.4964], ["Ga", 0.6667, 0.3333, 0.4964], ["Ga", 0.8333, 0.6667, 0.4964], ["Ga", 0.8333, 0.1667, 0.4964], ["N", 0.1667, 0.6667, 0.4825], ["N", 0.3333, 1.0, 0.4825], ["N", 0.1667, 0.1667, 0.4825], ["N", 0.3333, 0.5, 0.4825], ["N", 0.5, 0.8333, 0.4825], ["N", 0.5, 0.3333, 0.4825], ["N", 0.6667, 0.6667, 0.4825], ["N", 0.8333, 1.0, 0.4825], ["N", 0.6667, 0.1667, 0.4825], ["N", 0.8333, 0.5, 0.4825], ["N", 0.0, 0.8333, 0.4825], ["N", 1.0, 0.3333, 0.4825], ["Ga", 0.1667, 0.6667, 0.44], ["Ga", 0.3333, 1.0, 0.44], ["Ga", 0.1667, 0.1667, 0.44], ["Ga", 0.3333, 0.5, 0.44], ["Ga", 0.5, 0.8333, 0.44], ["Ga", 0.5, 0.3333, 0.44], ["Ga", 0.6667, 0.6667, 0.44], ["Ga", 0.8333, 1.0, 0.44], ["Ga", 0.6667, 0.1667, 0.44], ["Ga", 0.8333, 0.5, 0.44], ["Ga", 0.0, 0.8333, 0.44], ["Ga", 1.0, 0.3333, 0.44], ["N", 0.0, 0.5, 0.4261], ["N", 0.1667, 0.8333, 0.4261], ["N", 0.0, 0.0, 0.4261], ["N", 0.1667, 0.3333, 0.4261], ["N", 0.3333, 0.6667, 0.4261], ["N", 0.3333, 0.1667, 0.4261], ["N", 0.5, 0.5, 0.4261], ["N", 0.6667, 0.8333, 0.4261], ["N", 0.5, 0.0, 0.4261], ["N", 0.6667, 0.3333, 0.4261], ["N", 0.8333, 0.6667, 0.4261], ["N", 0.8333, 0.1667, 0.4261], ["Ga", 0.0, 0.5, 0.3836], ["Ga", 0.1667, 0.8333, 0.3836], ["Ga", 0.0, 0.0, 0.3836], ["Ga", 0.1667, 0.3333, 0.3836], ["Ga", 0.3333, 0.6667, 0.3836], ["Ga", 0.3333, 0.1667, 0.3836], ["Ga", 0.5, 0.5, 0.3836], ["Ga", 0.6667, 0.8333, 0.3836], ["Ga", 0.5, 0.0, 0.3836], ["Ga", 0.6667, 0.3333, 0.3836], ["Ga", 0.8333, 0.6667, 0.3836], ["Ga", 0.8333, 0.1667, 0.3836], ["N", 0.1667, 0.6667, 0.3697], ["N", 0.3333, 1.0, 0.3697], ["N", 0.1667, 0.1667, 0.3697], ["N", 0.3333, 0.5, 0.3697], ["N", 0.5, 0.8333, 0.3697], ["N", 0.5, 0.3333, 0.3697], ["N", 0.6667, 0.6667, 0.3697], ["N", 0.8333, 1.0, 0.3697], ["N", 0.6667, 0.1667, 0.3697], ["N", 0.8333, 0.5, 0.3697], ["N", 0.0, 0.8333, 0.3697], ["N", 1.0, 0.3333, 0.3697], ["H", 0.3333, 1.0, 0.3476], ["H", 0.1667, 0.1667, 0.3476], ["H", 0.3333, 0.5, 0.3476], ["H", 0.5, 0.8333, 0.3476], ["H", 0.6667, 0.6667, 0.3476], ["H", 0.6667, 0.1667, 0.3476], ["H", 0.8333, 0.5, 0.3476], ["H", 0.0, 0.8333, 0.3476], ["H", 1.0, 0.3333, 0.3476], ["Ga", 0.9974, 0.4997, 0.0026], ["Ga", 0.1668, 0.8297, 0.9998], ["Ga", 0.9991, 0.0, 0.0061], ["Ga", 0.1616, 0.3334, 0.0026], ["Ga", 0.3333, 0.6676, 0.004], ["Ga", 0.3361, 0.1688, 0.0009], ["Ga", 0.4959, 0.4994, 0.9992], ["Ga", 0.6628, 0.8365, 0.9969], ["Ga", 0.5036, 0.0016, 0.0016], ["Ga", 0.6678, 0.3332, 0.0008], ["Ga", 0.8246, 0.662, 0.9962], ["Ga", 0.8293, 0.1693, 0.9993], ["N", 0.1649, 0.6672, 0.016], ["N", 0.3313, 0.9994, 0.0133], ["N", 0.1671, 0.1655, 0.015], ["N", 0.3309, 0.4979, 0.0153], ["N", 0.5014, 0.8346, 0.0153], ["N", 0.5007, 0.336, 0.0142], ["N", 0.663, 0.6687, 0.0119], ["N", 0.8317, 0.0005, 0.0131], ["N", 0.6677, 0.1698, 0.0157], ["N", 0.8327, 0.5054, 0.0142], ["N", 0.9966, 0.8297, 0.0119], ["N", 0.9953, 0.3311, 0.015], ["Ga", 0.1664, 0.6667, 0.0573], ["Ga", 0.3333, 0.9998, 0.0561], ["Ga", 0.168, 0.1675, 0.0574], ["Ga", 0.3339, 0.4998, 0.057], ["Ga", 0.5011, 0.834, 0.0568], ["Ga", 0.5008, 0.3345, 0.0562], ["Ga", 0.6661, 0.6672, 0.0549], ["Ga", 0.8309, 0.9999, 0.0563], ["Ga", 0.6672, 0.1677, 0.0569], ["Ga", 0.8329, 0.5012, 0.0562], ["Ga", 0.9991, 0.8304, 0.056], ["Ga", 0.9987, 0.3327, 0.0568], ["N", 0.0, 0.5, 0.0703], ["N", 0.1667, 0.8333, 0.0703], ["N", 0.0, 0.0, 0.0703], ["N", 0.1667, 0.3333, 0.0703], ["N", 0.3333, 0.6667, 0.0703], ["N", 0.3333, 0.1667, 0.0703], ["N", 0.5, 0.5, 0.0703], ["N", 0.6667, 0.8333, 0.0703], ["N", 0.5, 0.0, 0.0703], ["N", 0.6667, 0.3333, 0.0703], ["N", 0.8333, 0.6667, 0.0703], ["N", 0.8333, 0.1667, 0.0703], ["Ga", 0.0, 0.5, 0.1128], ["Ga", 0.1667, 0.8333, 0.1128], ["Ga", 0.0, 0.0, 0.1128], ["Ga", 0.1667, 0.3333, 0.1128], ["Ga", 0.3333, 0.6667, 0.1128], ["Ga", 0.3333, 0.1667, 0.1128], ["Ga", 0.5, 0.5, 0.1128], ["Ga", 0.6667, 0.8333, 0.1128], ["Ga", 0.5, 0.0, 0.1128], ["Ga", 0.6667, 0.3333, 0.1128], ["Ga", 0.8333, 0.6667, 0.1128], ["Ga", 0.8333, 0.1667, 0.1128], ["N", 0.1667, 0.6667, 0.1267], ["N", 0.3333, 1.0, 0.1267], ["N", 0.1667, 0.1667, 0.1267], ["N", 0.3333, 0.5, 0.1267], ["N", 0.5, 0.8333, 0.1267], ["N", 0.5, 0.3333, 0.1267], ["N", 0.6667, 0.6667, 0.1267], ["N", 0.8333, 1.0, 0.1267], ["N", 0.6667, 0.1667, 0.1267], ["N", 0.8333, 0.5, 0.1267], ["N", 0.0, 0.8333, 0.1267], ["N", 1.0, 0.3333, 0.1267], ["Ga", 0.1667, 0.6667, 0.1692], ["Ga", 0.3333, 1.0, 0.1692], ["Ga", 0.1667, 0.1667, 0.1692], ["Ga", 0.3333, 0.5, 0.1692], ["Ga", 0.5, 0.8333, 0.1692], ["Ga", 0.5, 0.3333, 0.1692], ["Ga", 0.6667, 0.6667, 0.1692], ["Ga", 0.8333, 1.0, 0.1692], ["Ga", 0.6667, 0.1667, 0.1692], ["Ga", 0.8333, 0.5, 0.1692], ["Ga", 0.0, 0.8333, 0.1692], ["Ga", 1.0, 0.3333, 0.1692], ["N", 0.0, 0.5, 0.1831], ["N", 0.1667, 0.8333, 0.1831], ["N", 0.0, 0.0, 0.1831], ["N", 0.1667, 0.3333, 0.1831], ["N", 0.3333, 0.6667, 0.1831], ["N", 0.3333, 0.1667, 0.1831], ["N", 0.5, 0.5, 0.1831], ["N", 0.6667, 0.8333, 0.1831], ["N", 0.5, 0.0, 0.1831], ["N", 0.6667, 0.3333, 0.1831], ["N", 0.8333, 0.6667, 0.1831], ["N", 0.8333, 0.1667, 0.1831], ["Ga", 0.0, 0.5, 0.2255], ["Ga", 0.1667, 0.8333, 0.2255], ["Ga", 0.0, 0.0, 0.2255], ["Ga", 0.1667, 0.3333, 0.2255], ["Ga", 0.3333, 0.6667, 0.2255], ["Ga", 0.3333, 0.1667, 0.2255], ["Ga", 0.5, 0.5, 0.2255], ["Ga", 0.6667, 0.8333, 0.2255], ["Ga", 0.5, 0.0, 0.2255], ["Ga", 0.6667, 0.3333, 0.2255], ["Ga", 0.8333, 0.6667, 0.2255], ["Ga", 0.8333, 0.1667, 0.2255], ["N", 0.1667, 0.6667, 0.2394], ["N", 0.3333, 1.0, 0.2394], ["N", 0.1667, 0.1667, 0.2394], ["N", 0.3333, 0.5, 0.2394], ["N", 0.5, 0.8333, 0.2394], ["N", 0.5, 0.3333, 0.2394], ["N", 0.6667, 0.6667, 0.2394], ["N", 0.8333, 1.0, 0.2394], ["N", 0.6667, 0.1667, 0.2394], ["N", 0.8333, 0.5, 0.2394], ["N", 0.0, 0.8333, 0.2394], ["N", 1.0, 0.3333, 0.2394], ["H", 0.3333, 1.0, 0.2616], ["H", 0.1667, 0.1667, 0.2616], ["H", 0.3333, 0.5, 0.2616], ["H", 0.5, 0.8333, 0.2616], ["H", 0.6667, 0.6667, 0.2616], ["H", 0.6667, 0.1667, 0.2616], ["H", 0.8333, 0.5, 0.2616], ["H", 0.0, 0.8333, 0.2616], ["H", 1.0, 0.3333, 0.2616], ["O", 0.8009, 0.1471, 0.6458], ["O", 0.3323, 0.1302, 0.7434], ["O", 0.1354, 0.9405, 0.7942], ["Ge", 0.4443, 0.7116, 0.7301], ["O", 0.6602, 0.6988, 0.9032], ["O", 0.1361, 0.0095, 0.9193], ["Sm", 0.8394, 0.4846, 0.6758], ["Ge", 0.7295, 0.342, 0.9289], ["O", 0.6657, 0.8142, 0.6483], ["Sm", 0.9972, 0.8535, 0.6718], ["Sm", 0.3268, 0.8439, 0.6781], ["O", 0.8106, 0.6848, 0.9569], ["Ge", 0.6626, 0.0198, 0.9384], ["Ge", 0.818, 0.5924, 0.7351], ["O", 0.1555, 0.3033, 0.9635], ["O", 0.695, 0.4, 0.7336], ["O", 0.5364, 0.4907, 0.8107], ["Ge", 0.3134, 0.3243, 0.9474], ["Sm", 0.2484, 0.1798, 0.8746], ["Sm", 0.0453, 0.076, 0.7843], ["O", 0.666, 0.3138, 0.6458], ["O", 0.8936, 0.1693, 0.7784], ["O", 0.5433, 0.702, 0.7003], ["Ge", 0.9616, 0.2301, 0.8463], ["O", 0.2108, 0.2861, 0.7622], ["Ge", 0.0804, 0.8648, 0.8977], ["O", 0.0424, 0.2152, 0.8776], ["O", 0.2914, 0.7043, 0.7184], ["O", 0.4957, 0.5129, 0.649], ["O", 0.8778, 0.6127, 0.8303], ["O", 0.8564, 0.6569, 0.6473], ["Sm", 0.7736, 0.8448, 0.7332], ["O", 0.5721, 0.8357, 0.7521], ["Ge", 0.1844, 0.0438, 0.7222], ["O", 0.1026, 0.3583, 0.7106], ["O", 0.3326, 0.1835, 0.8229], ["O", 0.9264, 0.0697, 0.8304], ["O", 0.8352, 0.3862, 0.7875], ["O", 0.1666, 0.1242, 0.6903], ["O", 0.9904, 0.4628, 0.6505], ["O", 0.1946, 0.3194, 0.651], ["O", 0.8027, 0.0517, 0.913], ["O", 0.6187, 0.3041, 0.8446], ["O", 0.3213, 0.667, 0.9646], ["Sm", 0.5201, 0.6232, 0.8513], ["Sm", 0.8298, 0.9288, 0.8744], ["Ge", 0.6696, 0.0798, 0.719], ["O", 0.6676, 0.6051, 0.7504], ["O", 0.3746, 0.6566, 0.8792], ["O", 0.9137, 0.713, 0.8993], ["Sm", 0.7006, 0.9475, 0.8073], ["O", 0.0691, 0.9256, 0.8629], ["Ge", 0.1864, 0.4075, 0.7428], ["O", 0.8317, 0.7037, 0.7054], ["O", 0.7371, 0.7738, 0.837], ["O", 0.8168, 0.1684, 0.96], ["O", 0.6874, 0.3726, 0.9628], ["O", 0.4743, 0.7245, 0.813], ["O", 0.3416, 0.1888, 0.9606], ["O", 0.5049, 0.0127, 0.6469], ["Ge", 0.3885, 0.8152, 0.8176], ["Sm", 0.4593, 0.3882, 0.7471], ["O", 0.4071, 0.367, 0.7005], ["O", 0.9769, 0.0152, 0.6479], ["Sm", 0.5723, 0.0833, 0.8666], ["O", 0.1914, 0.5823, 0.9162], ["O", 0.3697, 0.6863, 0.6507], ["O", 0.7201, 0.2247, 0.6937], ["O", 0.5293, 0.0291, 0.9634], ["Ge", 0.9683, 0.3422, 0.7878], ["O", 0.0204, 0.9921, 0.7368], ["Sm", 0.3665, 0.0576, 0.7878], ["O", 0.9244, 0.6721, 0.7662], ["Sm", 0.0904, 0.7815, 0.8288], ["O", 0.6239, 0.1713, 0.9167], ["O", 0.2061, 0.81, 0.902], ["O", 0.1759, 0.8068, 0.9597], ["Sm", 0.1279, 0.705, 0.7482], ["O", 0.4308, 0.3926, 0.8619], ["O", 0.6929, 0.4628, 0.9087], ["Ge", 0.6575, 0.1602, 0.6584], ["O", 0.6458, 0.8595, 0.9581], ["O", 0.5111, 0.9628, 0.7053], ["O", 0.3669, 0.542, 0.7461], ["O", 0.3861, 0.0966, 0.8855], ["O", 0.0589, 0.3657, 0.8209], ["Sm", 0.8367, 0.4606, 0.8647], ["O", 0.5459, 0.2861, 0.7821], ["Ge", 0.5179, 0.6711, 0.6626], ["Sm", 0.7564, 0.6594, 0.7985], ["O", 0.8889, 0.3916, 0.9121], ["O", 0.4565, 0.4873, 0.9593], ["O", 0.3115, 0.8253, 0.8507], ["O", 0.5111, 0.9976, 0.8134], ["O", 0.0977, 0.4743, 0.7651], ["Ge", 0.4914, 0.3389, 0.8312], ["O", 0.2599, 0.7878, 0.7918], ["O", 0.6461, 0.1325, 0.7537], ["O", 0.1725, 0.8841, 0.7103], ["O", 0.1666, 0.8415, 0.6481], ["O", 0.9547, 0.5641, 0.7182], ["Sm", 0.4648, 0.6885, 0.9259], ["O", 0.0771, 0.591, 0.8607], ["O", 0.8164, 0.2445, 0.8543], ["O", 0.5079, 0.9071, 0.9151], ["O", 0.3627, 0.1872, 0.6482], ["O", 0.2682, 0.3276, 0.9125], ["O", 0.6522, 0.9378, 0.8561], ["Ge", 0.691, 0.3019, 0.7644], ["Sm", 0.9844, 0.1956, 0.6779], ["Ge", 0.7598, 0.6371, 0.9212], ["O", 0.8073, 0.0499, 0.7125], ["Ge", 0.2295, 0.6815, 0.8804], ["O", 0.0187, 0.5021, 0.9633], ["Sm", 0.9988, 0.2732, 0.9235], ["Ge", 0.3109, 0.2781, 0.6708], ["O", 0.8258, 0.8805, 0.7804], ["Sm", 0.3676, 0.018, 0.9296], ["Ge", 0.164, 0.6462, 0.9488]]}, "definitions": "The barrier for holes is the channel's valence edge less the insulator's, and that for electrons is the insulator's conduction edge less the channel's. By our own rule, the glass's valence edge passes over one filled level for every 20 anions, which in oxides usually puts it 0.2 to 0.7 eV under the highest, and with nitrogen can put it further. Its conduction edge passes over up to as many empty levels that are spread over fewer than ten atoms.", "run_times": ["r²SCAN and HSE06 on the channel's crystal in our DFT code (4 atoms): 11 s on 16 vCPUs (Intel Xeon).", "melt, quench and vibrations of the glass with PET-MAD, 6 runs (99 atoms): 1,603 to 1,769 s each on 4 vCPUs (AMD EPYC).", "r²SCAN relaxation of the glass in our DFT code, 6 runs (99 atoms): 178 to 341 s each on 16 vCPUs (AMD EPYC, Intel Xeon).", "levels of the glass in our DFT code, once with HSE06 and twice with dielectric-dependent PBE0, 6 runs (99 atoms): 287 to 642 s each on 16 vCPUs (AMD EPYC, Intel Xeon).", "melt and quench of the insulator on the channel with PET-MAD, 10 runs (287 atoms): 807 to 1,542 s each on 16 vCPUs (AMD EPYC, Intel Xeon).", "r²SCAN relaxation of the stack in our DFT code, 10 runs (377 atoms): 390 to 853 s each on 16 vCPUs (AMD EPYC, Intel Xeon)."]}